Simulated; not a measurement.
{"property": "adsorption energy", "adsorbate": "CCTBA", "adsorbate_name": "dicobalt hexacarbonyl tert-butylacetylene", "adsorbate_formula": "C12H10Co2O6", "surface": "bare TiN(100)", "series": ["Adsorption of CCTBA on the metals, nitrides and oxides that meet in selective deposition, changing the surface"], "definition": "The energy of the slab with one adsorbate, less those of the relaxed clean slab and the free adsorbate, so that a negative one means binding. It has no zero-point, thermal or spin–orbit term.", "method": "Plane-wave PAW DFT, with a dipole correction and Gaussian smearing of 0.2 eV, extrapolated to none. r²SCAN+rVV10 relaxed the slabs at a cutoff of 570 eV with a shifted 2×2 mesh, and their energies are single points with a shifted 3×3 mesh. rev-vdW-DF2 and vdW-DF2 each relaxed the lowest structure and its references again, with no search of its own (so a looser form may be lower in it) and with the slab scaled to its own lattice, at 510 eV (570 for vdW-DF2). The free adsorbate is in a box, at Γ with 0.01 eV of smearing, relaxed from a conformer that the learned potential OrbMol chose. The DFT code's cutoffs are the middle of a smooth edge, and its single points have its search for lower electronic states. The slab's runs have no spin, and that with the adsorbate was tested for a magnetic state.", "slab": "The slab was cut from the bulk crystal, with 4 atomic layers. The lowest 2 are held at the bulk's places. Its pattern was then repeated in a wider cell. Its cell has 80 Ti and 80 N, and one adsorbate on one side, which is 0.56 per nm².", "search": "The learned potential PET-MAD with D3 and another learned potential proposed poses from 240 starts and 64 further moves. DFT took a few steps in 14 trials, and went on to relax 4. The search was for the whole molecule, and didn't look for its reactions, whose products may lie much lower. A further search with PET-MAD, from 80 more starts, let the molecule's ligands slip on its metal, and DFT's trials include its best whole poses. Starts were put in contact, so a barrier may lie between the gas and a structure here.", "known_errors": "Against 5 measured energies of small molecules on RuO₂, IrO₂ and TiN, r²SCAN+rVV10 failed our check. It missed them by 0.47 eV on average (41% of their mean), mostly binding too strongly. The other methods' errors in the energies were 31% in rev-vdW-DF2, 17% in vdW-DF2 and 36% in RPBE. None of those adsorbates had Co. Against the RPA on its own structures, on Cu, Ru, Mo and TiN, r²SCAN+rVV10 bound molecules more strongly by 0.42 eV on average (44%, in 38 cases), and atoms and radicals by 0.45 eV (12%, in 17). rev-vdW-DF2 did so by 21% and 13%. In 70 random cases, two searches that were at least as thorough as this one differed by over 0.05 eV in five (by up to 1.2 eV, or about 50%), and in a sixth only one of them found a minimum with the molecule whole. So a lower structure is missed in a few per cent or more. In 25 cases, 1.3 to 2 times the area moved the energy by 0.02 eV on average (1%), and 0.19 at most. On ten metallic faces two more held layers moved CO's and O's energies by 0.06 eV on average (2%), and by 0.13 at most. ", "doubts": ["Some of these results are doubtful; see the notes after them."], "adsorption_energy_eV": {"r²SCAN+rVV10": -2.91, "rev-vdW-DF2": -2.18, "vdW-DF2": -1.95}, "agreement": "The 3 functionals agree on the sign. They span 0.96 eV, or 33% of r²SCAN+rVV10's value.", "in_r²SCAN+rVV10": {"geometry": {"about": "A bond here is a distance within 0.4 Å of the sum of two covalent radii, or 0.3 Å with H.", "binding": "5 of its O are each bonded to 1 Ti of the surface; 1 of its Co is bonded to 1 Ti of the surface. Within the adsorbate 1 Co–Co bond opened.", "bonds_to_the_surface": {"adsorbate O (which had bonds to 1 C) to surface Ti (which had 5 N among its neighbours)": {"ang": [2.23, 2.24, 2.27, 2.29, 2.36], "bond_index_ICOBI": [0.22, 0.21, 0.21, 0.2, 0.19]}, "adsorbate Co (which had bonds to 5 C and 1 Co) to surface Ti (which had 5 N among its neighbours)": {"ang": [2.93], "bond_index_ICOBI": [0.14]}}, "height_of_its_lowest_O_over_the_outermost_N_and_Ti_ang": 2.2, "its_most_changed_bonds_free_and_adsorbed_ang": {"Co–Co": [[2.445, 3.158]], "Co–C": [[1.966, 2.132], [1.965, 2.125], [1.94, 2.079], [1.944, 2.059]], "C–C": [[1.342, 1.298], [1.5, 1.509], [1.536, 1.534], [1.536, 1.538]]}, "largest_move_in_the_slab_but_for_H_ang": {"Ti": 0.12}, "shortest_distance_to_its_periodic_images_ang": 6.76}, "parts_of_the_energy_eV": {"straining_the_slab": 0.67, "straining_the_adsorbate": 3.0, "joining_the_two_in_those_shapes": -6.58}, "rVV10's_term_within_the_whole_eV": -1.06, "bader_charges_e": {"net_on_the_adsorbate's_atoms": -1.67, "at_its_closest_bonds_before_and_after": {"adsorbate Co (which had bonds to 5 C and 1 Co)": [0.66, 0.59], "adsorbate O (which had bonds to 1 C)": [-1.19, -1.28], "surface Ti (which had 5 N among its neighbours)": [1.84, 1.9]}}, "dipole_of_the_free_adsorbate_debye": 2.81, "work_function_clean_and_covered_eV": [2.79, 3.5], "d_band_centre_of_the_clean_site_from_the_fermi_level_eV": {"Ti": 0.83}, "other_relaxed_structures": [{"binding": "4 of its O are each bonded to 1 Ti of the surface; 2 of its Co are each bonded to 1 Ti of the surface. Within the adsorbate 1 Co–Co bond opened.", "closest_bonds": ["adsorbate O (which had bonds to 1 C) to surface Ti (which had 5 N among its neighbours), 2.22 Å", "adsorbate O (which had bonds to 1 C) to surface Ti (which had 5 N among its neighbours), 2.23 Å"], "energy_from_the_same_zero_eV": -2.89}, {"binding": "1 of its C is bonded to 1 Ti of the surface; 4 of its O are each bonded to 1 Ti of the surface; 1 of its Co is bonded to 1 Ti of the surface.", "closest_bonds": ["adsorbate C (which had bonds to 1 Co and 1 O) to surface Ti (which had 5 N among its neighbours), 2.16 Å", "adsorbate O (which had bonds to 1 C) to surface Ti (which had 5 N among its neighbours), 2.17 Å"], "energy_from_the_same_zero_eV": -2.55}], "structure": {"about": "In Å, from the slab's nearest atom, with z along the outward normal.", "cell_ang": [[13.359, 0.0, 0.0], [0.0, 13.359, 0.0], [0.0, 0.0, 30.0]], "adsorbate": ["C 4.45 1.73 5.94", "C 3.61 2.97 5.62", "C 2.76 3.33 6.85", "C 4.52 4.14 5.27", "C 2.64 2.64 4.51", "C 1.50 2.07 4.29", "Co 2.81 1.15 2.99", "C 4.17 2.04 2.45", "O 5.20 2.59 2.23", "C 1.30 0.58 2.39", "O 0.23 0.11 2.22", "C 3.58 -0.42 3.01", "O 4.02 -1.33 2.39", "Co 1.38 3.94 3.39", "C 0.80 5.11 4.57", "O 0.38 5.96 5.23", "C 2.72 4.72 2.64", "O 3.69 5.29 2.26", "C -0.06 3.38 2.64", "O -1.09 2.92 2.28", "H 5.07 1.93 6.81", "H 5.11 1.47 5.10", "H 3.82 0.86 6.15", "H 2.14 2.49 7.16", "H 3.43 3.59 7.68", "H 2.12 4.19 6.65", "H 5.11 3.94 4.37", "H 3.95 5.05 5.11", "H 5.21 4.31 6.10", "H 0.66 1.58 4.76"], "nearest_atoms_of_the_slab": ["Ti 0.00 0.00 0.00", "Ti 5.37 2.69 0.00", "Ti 4.02 5.35 0.02", "Ti -1.33 2.68 0.02", "Ti 4.04 -1.35 0.03", "N 2.03 -0.69 0.03", "Ti 2.69 1.33 0.06", "N 0.68 2.02 0.02", "N 4.71 0.65 0.04", "N 3.35 3.35 0.02", "N 2.00 6.03 0.04", "N -0.66 4.70 0.04", "Ti 1.35 4.02 0.03", "N 7.37 2.00 0.08", "N 6.04 4.69 0.08", "N -0.66 -2.01 0.08", "N 6.04 -2.01 0.08", "N 3.35 -3.35 0.08", "N -2.00 0.67 0.08", "N 4.69 7.36 0.08", "N -3.33 3.35 0.08", "Ti -2.66 5.35 -0.06", "Ti 2.69 8.02 -0.06", "Ti 6.70 0.00 -0.06", "Ti 1.35 -2.67 -0.06", "Ti 5.36 -4.01 -0.06"]}}, "as_the_other_functionals_relaxed_it": {"rev-vdW-DF2": {"lattice_longer_by_percent": 0.1, "bond_from_its_O_to_Ti_ang": 2.25}, "vdW-DF2": {"lattice_longer_by_percent": 2.5, "bond_from_its_O_to_Ti_ang": 2.31}}, "orbital_levels_from_the_vacuum_eV": {"about": "An empty level within 1.2 eV of the vacuum is left out.", "r²SCAN+rVV10": {"free_adsorbate": {"highest_filled": -6.08, "lowest_empty": -3.33}}}, "notes_on_the_results": {"doubts": ["It counts as whole, but has 1 Co–Co bond stretched by over 18%, and so has gone part of the way to a reaction."]}, "runs_below": "They are those on the slab with its adsorbate, and any that ran out of memory. The references' had like inputs, and are left out with their warnings. The first steps were stopped after six on purpose, which the DFT code can call a failure.", "run_times": ["relaxations with a learned potential, and not DFT (190 atoms): 67 s on one shared H100.", "search for poses with the learned potential PET-MAD-S 1.6.0 and D3, 2 runs (190 atoms): 2,345 to 2,450 s each on 16 vCPUs (AMD EPYC, Intel Xeon).", "r²SCAN+rVV10 first steps from several poses in the DFT code, 4 runs (190 atoms): 989 to 2,713 s each on 16 vCPUs (AMD EPYC).", "r²SCAN+rVV10 relaxation, 5 runs (190 atoms): 1,381 to 2,266 s each on 16 vCPUs (AMD EPYC, Intel Xeon).", "r²SCAN+rVV10 single point (190 atoms): 1,533 s on 60 vCPUs (AMD EPYC).", "r²SCAN+rVV10 single point, 2 runs (190 atoms): 472 to 579 s each on 32 vCPUs (AMD EPYC, Intel Xeon).", "rev-vdW-DF2 relaxation (190 atoms): 552 s on 16 vCPUs (AMD EPYC).", "rev-vdW-DF2 single point (190 atoms): 125 s on 32 vCPUs (AMD EPYC).", "vdW-DF2 relaxation (190 atoms): 901 s on 16 vCPUs (AMD EPYC).", "vdW-DF2 single point (190 atoms): 222 s on 32 vCPUs (AMD EPYC)."]}